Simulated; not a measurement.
{"property": "how strain changes a point defect's energies", "host": "B2 RuAl", "formula": "RuAl", "defect": "Ir on a site of Ru", "symbol": "Ir_Ru", "method": "Plane-wave PAW DFT, in a supercell of 128 sites with 6×6×6 k-points, Methfessel–Paxton smearing of 0.2 eV and the defect's own symmetry, at 0 K and without vibrations, dispersion or spin–orbit coupling. It started on that site and was rattled and relaxed, and no other site was searched. PBEsol relaxed the atoms to 0.005 eV/Å without strain, and to 0.01 at each strain of the series. r²SCAN and RPBE each moved the atoms again, without strain. Each method has its own lattice and elastic constants, and its cutoff's middle is 390 eV in PBEsol, 570 eV in r²SCAN and 390 eV in RPBE. Each relaxed cell was searched for lower electronic states of that symmetry. A strained one starts from the unstrained structure and magnetic order, so another form may come lower under strain. Dipoles come from the stress less the perfect supercell's, averaged over the defect's own symmetry.", "known_error": "On about 4×4×4 k-points the main method (PBEsol, or RPBE in Fe, Co and Ni) missed 63 measured volumes of solutes and vacancies in elemental metals by just over 25% of their mean size on average, with every clear sign right, which narrowly fails a mark that was set beforehand. It was worst in iron and for both vacancies that were checked, whose contractions came out about twice the measured ones. No compound was checked. The series' departures from straight lines depend on the k-mesh, and are unsure.", "definitions": "Strain and stress are positive in tension. The conventional cell's a lies along x and its b in the plane of x and y, and tensors are listed as xx, yy, zz, yz, xz and xy. The elastic dipole is minus the formation energy's slope in the strain, with the atoms' chemical potentials fixed. The relaxation volume is that energy's slope in the pressure, where 1 Å³ is 6.24 meV/GPa. It's the crystal's change of volume at a fixed number of sites. An atom's listed neighbours are only its nearest, and may leave out bonds that are over about a tenth longer. Under biaxial strain the crystal is a film on the named plane with a free face, and under uniaxial stress a bar along the named direction with free sides, both by linear elasticity.", "notes": [], "host_crystal": {"space_group": "Pm-3m", "a_b_c_Å": {"PBEsol": [2.976, 2.976, 2.976], "r²SCAN": [2.983, 2.983, 2.983], "RPBE": [3.021, 3.021, 3.021]}, "volume_per_atom_Å3": {"PBEsol": 13.18, "r²SCAN": 13.27, "RPBE": 13.79}, "bulk_modulus_GPa": {"PBEsol": 219, "r²SCAN": 221, "RPBE": 194}, "elastic_constants_in_PBEsol_GPa": {"C11": 337, "C12": 160, "C44": 136}}, "structure_in_PBEsol": {"point_group_within_0.04_Å": "m-3m", "in_words": "One Ir has 8 Al at 2.59 Å, and lies on a site of Ru, which in the perfect crystal has 8 neighbours at a mean 2.58 Å.", "nearest_atoms_Å": ["Ir 0.00 0.00 0.00", "Al 1.49 1.49 1.49", "Al -1.49 1.49 1.49", "Al -1.49 -1.49 1.49", "Al 1.49 1.49 -1.49", "Al -1.49 1.49 -1.49", "Al 1.49 -1.49 1.49", "Al -1.49 -1.49 -1.49", "Al 1.49 -1.49 -1.49"]}, "Bader_charges_and_volumes_in_PBEsol": "Ir -2.47 e and 23.5 Å³; the perfect host's Al +1.95 e and 5.3 Å³; the perfect host's Ru -1.95 e and 21.1 Å³", "elastic_dipole_eV": {"PBEsol": [0.2, 0.2, 0.2, 0.0, 0.0, 0.0], "r²SCAN": [0.1, 0.1, 0.1, 0.0, 0.0, 0.0], "RPBE": [0.0, 0.0, 0.0, 0.0, 0.0, 0.0]}, "relaxation_volume_Å3": {"PBEsol": 0.1, "r²SCAN": 0.1, "RPBE": 0.0}, "slopes_of_the_formation_energy": {"meV_per_%_of_biaxial_strain": {"(0 0 1)": {"PBEsol": -2, "r²SCAN": -1, "RPBE": 0}}, "meV_per_%_of_strain_under_uniaxial_stress": {"[1 0 0]": {"PBEsol": -1, "r²SCAN": 0, "RPBE": 0}}}, "agreement_of_the_methods": "Each of the defect's volumes and slopes has 3 methods. All are close to zero in every method.", "series_in_PBEsol": {"hydrostatic_pressure": {"volume_change_%": [-1.5, 0.0, 1.5], "pressure_GPa": [3.41, 0.0, -3.17], "defect": {"change_in_formation_energy_meV": [3, 0, -2], "mean_distance_from_Ir_to_its_8_nearest_Al_Å": [2.575, 2.588, 2.601]}}, "biaxial_strain_on_(0 0 1)": {"strain_%": [-2.0, -1.0, 0.0, 1.0, 2.0], "stress_GPa": [-7.35, -3.56, 0.0, 3.35, 6.53], "volume_change_per_unit_strain": 1.05, "defect": {"change_in_formation_energy_meV": [14, 4, 0, 1, 7], "mean_distance_from_Ir_to_its_8_nearest_Al_Å": [2.57, 2.579, 2.588, 2.597, 2.606]}}, "uniaxial_stress_along_[1 0 0]": {"strain_%": [-1.0, 0.0, 1.0], "stress_GPa": [-2.4, 0.0, 2.28], "volume_change_per_unit_strain": 0.36, "defect": {"change_in_formation_energy_meV": [2, 0, 0], "mean_distance_from_Ir_to_its_8_nearest_Al_Å": [2.585, 2.588, 2.591]}}}, "run_times": ["PBEsol relaxation, in the DFT code (128 atoms): 23 s on 32 vCPUs (AMD EPYC).", "PBEsol relaxation and search for lower states of the perfect supercell, in the DFT code (128 atoms): 69 s on 32 vCPUs (AMD EPYC).", "PBEsol relaxation and search for lower states, in the DFT code (128 atoms): 385 s on 32 vCPUs (AMD EPYC).", "PBEsol relaxations and searches for lower states under strain of the perfect supercell, in the DFT code, 3 runs (128 atoms): 167 to 805 s each on 32 vCPUs (AMD EPYC).", "PBEsol relaxations and searches for lower states under strain, in the DFT code, 3 runs (128 atoms): 1,073 to 2,761 s each on 32 vCPUs (AMD EPYC 9755, Intel Xeon).", "r²SCAN relaxation and search for lower states of the perfect supercell, in the DFT code (128 atoms): 201 s on 32 vCPUs (AMD EPYC).", "r²SCAN relaxation and search for lower states, in the DFT code (128 atoms): 1,549 s on 32 vCPUs (Intel Xeon).", "RPBE relaxation and search for lower states of the perfect supercell, in the DFT code (128 atoms): 80 s on 32 vCPUs (AMD EPYC).", "RPBE relaxation and search for lower states, in the DFT code (128 atoms): 620 s on 32 vCPUs (Intel Xeon)."]}